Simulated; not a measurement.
{"formula": "Sc4CuIn3", "space_group": "P4/mmm", "property": "optical response and colour of a metal", "method": {"name": "r²SCAN", "program": "dft", "known_error": "In our tests on 21 metals, its reflectance near 633 nm missed the measured one by 4 percentage points in the median, but by 19 to 28 in copper, TiN and AuAl₂, and in an earlier test by 38 in VN."}, "notes": ["The spectrum is that of independent particles, without local fields or spin–orbit coupling. The free electrons' damping isn't calculated, but taken as 0.1 eV. The transitions between bands are smeared by 0.1 eV, and their lifetimes, which would smooth peaks and dips, are left out.", "A reflectance is a flat surface's at normal incidence, and the colour is that of its mirror reflection in daylight. They and ε are means over polarisations. The film is free-standing and has that mean ε, and the sunlight is AM1.5G. The sphere is far smaller than the wavelength, and a value for a range is a mean over photon energy.", "These are the figures of the magnetic order that is given, and can change much with that order. The plasma energy and colour can be far off if the moments are false.", "The lowest plasmon is taken as the first energy at which ε₁ rises through zero with an ε₂ under 2, or under 5 if that zero is sharp. The strongest peak of energy loss can lie far higher. Over 8 eV ε₁ often grazes zero, so the plasmon can be many eV wide, and another zero could have counted. Its energy hasn't been tested against measurement.", "The remaining notes are on the crystal's structure and ground state.", "r²SCAN can give a metal moments that are too large, or that the real one lacks, and can choose the wrong order."], "caution": "The crystal's structure or ground state is in some doubt; see the notes after the results.", "values": {"unscreened_plasma_energy_of_free_electrons_eV": 3.49, "least_unscreened_plasma_energy_over_polarisations_eV": 2.89, "polarisation_of_plasmon_and_onset": "across c", "lowest_plasmon_eV": 12.89, "interband_onset_eV": null, "reflectance_percent": {"450 nm": 49, "550 nm": 49, "633 nm": 48, "650 nm": 49}, "permittivity_at_633_nm": {"ε1": 2.7, "ε2": 17}, "interband_ε2": {"0.5 eV": 45, "0.75 eV": 30, "1 eV": 22, "1.25 eV": 23, "1.5 eV": 19, "2 eV": 16, "3 eV": 13, "5 eV": 11}, "colour_CIELAB": {"L*": 75, "a*": -2, "b*": 0, "C*": 2}, "sunlight_absorbed_by_an_opaque_piece_percent": 47, "daylight_through_a_10_nm_film_percent": 26, "width_of_hyperbolic_range_eV": 0.0, "absorption_of_a_small_sphere_in_water_um2_per_um3": {"400 to 700 nm": 16, "700 to 1350 nm": 6.6}, "mean_interband_ε2_from_800_to_2500_nm": 26}, "structure": {"cell": {"a": 3.271, "c": 15.702}, "sites": [["Sc", "2g", 0, 0, 0.0999], ["Sc", "2g", 0, 0, 0.366], ["Cu", "1c", 0.5, 0.5, 0], ["In", "1d", 0.5, 0.5, 0.5], ["In", "2h", 0.5, 0.5, 0.2325]], "relaxed_in": "r²SCAN", "starting_structure": "a calculated one from the Alexandria database"}, "ground_state": {"method": "r²SCAN", "program": "dft", "energy_above_hull_meV_per_atom": 19, "magnetic_order": "antiferromagnetic", "kind_of_order_is_decided_in_this_method": false}, "notes_on_the_results": {"notes": ["The free electrons' plasma energy is 3.49 eV (3.8 across c and 2.9 along c). The plasmon is given for light polarised across c, where the crystal conducts best. That polarisation's ε₁ first rises through zero at 0.98 eV, but with an ε₂ of 20 that is too damped to count as a plasmon. The lowest zero that is sharp, or has little loss, is the plasmon at 12.89 eV.", "Up to 8 eV, the mean ε₂ of the transitions between bands has a local peak of 12 at 4.6 eV. For light polarised across c, the ε₂ of the transitions between bands is already over 1 at 0.3 eV, the lowest energy that is looked at, so no onset is given. A clear window, in which it stays under 1 just above the plasmon, is looked for only where the plasmon lies under 5 eV.", "The absorption of a small sphere of it in water has no strong, clear peak between 0.5 and 5 eV, but rises to 47 μm² per μm³ by 5 eV. The sphere's plasmon needs ε₁ near −3.5 and a small ε₂.", "From 4.53 eV to 5.24 eV, ε₁ is negative for one polarisation and positive for another, and that is the widest of several such stretches. But to count as hyperbolic it has to be larger in size than ε₂ in both, and no such range is 0.05 eV wide. Within that stretch it comes nearest at 4.64 eV, where ε is −1.8 + 14i across c and 1.2 + 9.9i along c.", "The remaining notes are on the crystal's structure and ground state.", "The magnetic order is undecided, since the lowest states are too close to rank with confidence."]}, "run_times": {"this_property": ["r²SCAN single point with independent-particle optics (8 atoms, 512 k-points, 128-point k-mesh for the optics, 122 bands, k·p interpolation between the k-points, spin-polarised): 3.8 min on 4 vCPUs (AMD EPYC)."]}}